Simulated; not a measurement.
{"title": "The resistivity that dilute Cl adds to W5Si3", "method": "Plane-wave PAW DFT in our DFT code, at 570 eV with a Fermi–Dirac smearing of 0.1 eV. In a small cell of 64 sites, r²SCAN relaxed each defect from one or more shaken starts with no symmetry, and the lowest end was searched for lower electronic and magnetic states in each functional but LAK, which is run without spin, and only where r²SCAN finds no moment. A moment that gains under 0.01 eV is dropped. That form, and up to two within 0.2 eV of it, were then relaxed with their symmetry held in a large cell of 192 sites at the crystal's own lattice, which chose between them. The resistivity is that of a lone defect in the infinite metal, to all orders in the large cell's self-consistent potential (on 4×4×4 k-points), and is averaged over its equivalent sites and orientations. One at.% is one defect for each 100 of the crystal's atoms. At the Si site 8h, a separate search in that small cell began with the guest in holes beside the empty site, or in the place of an unlike neighbour that had moved onto it. A few of its lowest new ends were further starts, and were ranked in the large cell too. One is taken if it's lower by about 0.02 eV or more. At the Si site 8h, a lower form of another sort, with the guest well off that site or a host atom off its own, is given separately, as a pair. Its gain is from the final runs, while the energies of the next lowest ends are the relaxations', so the two can differ. PBEsol, RPBE and LAK take the same structure, scaled to their own volume of the crystal. It's the cold, dilute limit, with no phonons, clusters or Kondo effect, and with no spin–orbit coupling unless that is named.", "our tests": "In our r²SCAN tests on about ten symmetric defects in six good metals, a denser mesh or a smearing of 0.04 eV changed the resistivity by at most 2%, and a cell of half the size by at most 4% (or 5% for one very weak scatterer). On 28 impurities' places, about twice as many fresh starts of the same kinds found nothing lower by more than about 0.01 eV, but other kinds of start often did. The functionals' spread is no bound on the error. Every guest between the sites also had a separate search, which began with it in a host atom's place. That found a lower form for about one in twelve, all in compounds, and their records give that form or tell of it. About half of all the guests between the sites also had a wider search in VASP, which led to a form lower than ours for about 4% of them, so some of the rest probably have one too. Where H, B, C, N, O, F, P, S, Cl or Ar stands for a host atom, it was also searched from farther off that site. That found a lower form or pair at about one site in five, as their records say. Other guests had that search only in a few roomy hosts. About 600 of the searched sites also had a wider search in VASP, which led to a still lower form or pair at about 4% of them, so some of the rest probably have one too.", "lab check": "This method passed its lab check on elemental metals. The main method differed from the measured residual resistivities of 67 solutes and vacancies, in 12 elemental metals, by 30% on average, where our limit for passing is 35%. The 6 vacancies were off by a factor of 1.6 on average (5 too high), and the 12 solutes in cobalt by a factor of 1.6 on average (11 too low). The worst was a magnetic solute, too low by a factor of 4.9 in r²SCAN, but within a quarter in three other functionals. The main method differed from 6 less certain values, among them Ru's only two, by a factor of 2.3 on average. We found no measurement for Rh, Ir or a compound.", "host": {"formula": "W5Si3", "structure": "W5Si3 type", "space group": "I4/mcm (140)", "a, b and c in r²SCAN, Å": [9.617, 9.617, 4.944]}, "defects": [{"defect": "Cl between the sites", "the added resistivity in the dilute limit, in µΩ·cm per at.%, as a mean over directions": {"r²SCAN": 71.5, "PBEsol": 68.3, "RPBE": 71.4, "LAK": 72.5}, "the methods' range, as % of their mean": 6, "that resistivity along each axis, in r²SCAN": {"a": 61.7, "c": 91.1}, "that resistivity from the small cell, in r²SCAN": {"relaxed": 68.6, "relaxed, with spin–orbit coupling": 82.6}, "the relaxed defect, in r²SCAN": {"nearest atoms' distances from it, Å (and those of their sites in the perfect crystal)": ["1 Si at 2.12 (1.40)", "1 W at 2.22 (1.74)", "2 W at 2.22 (1.92)"], "largest move of a host atom, Å": 0.72, "swelling of the crystal at a fixed number of sites, Å³, from the stress": 19.8, "Bader charge, e": -1.1}, "search": {"starts": 4, "of which ended in this form": 2, "next lowest ends, in r²SCAN": [{"eV higher, in the small cell": 0.22, "nearest atoms": {"Si": 2, "W": 4}, "shortest distance, Å": 2.04}, {"eV higher, in the small cell": 0.44, "nearest atoms": {"Si": 1, "W": 3}, "shortest distance, Å": 2.1}]}, "doubts": ["Some of these results are doubtful; see the notes after them."], "notes_on_the_results": {"doubts": ["A host atom has moved 0.72 Å from its site, so the name says only how the defect began, and the method is less reliable for it.", "Spin–orbit coupling, which these values lack, raises the small cell's by 20%."]}}, {"defect": "Cl bound to a vacancy on the Si site 4a", "the added resistivity in the dilute limit, in µΩ·cm per at.%, as a mean over directions": {"r²SCAN": 39.8, "PBEsol": 40.0, "RPBE": 40.3, "LAK": 39.9}, "the methods' range, as % of their mean": 1, "that resistivity along each axis, in r²SCAN": {"a": 37.2, "c": 45.1}, "that resistivity from the small cell, in r²SCAN": {"relaxed": 36.2, "with the host's atoms left on their sites": 20.9, "relaxed, with spin–orbit coupling": 47.5}, "the relaxed defect, in r²SCAN": {"nearest atoms' distances from it, Å (and those of their sites in the perfect crystal)": ["2 W at 2.28 (2.00)", "2 W at 2.39 (2.39)", "2 Si at 2.69 (2.60)"], "largest move of a host atom, Å": 0.33, "distance from the site's middle, Å": 0.82, "swelling of the crystal at a fixed number of sites, Å³, from the stress": 8.6, "Bader charge, e": -0.88}, "search": {"starts": 2, "of which ended in this form": 2}, "doubts": ["Some of these results are doubtful; see the notes after them."], "notes_on_the_results": {"doubts": ["Spin–orbit coupling, which these values lack, raises the small cell's by 31%."]}}, {"defect": "Cl on the Si site 8h", "the added resistivity in the dilute limit, in µΩ·cm per at.%, as a mean over directions": {"r²SCAN": 40.0, "PBEsol": 39.3, "RPBE": 40.0, "LAK": 38.9}, "the methods' range, as % of their mean": 3, "that resistivity along each axis, in r²SCAN": {"a": 38.6, "c": 42.8}, "that resistivity from the small cell, in r²SCAN": {"relaxed": 38.6, "with the host's atoms left on their sites": 32.8, "relaxed, with spin–orbit coupling": 49.6}, "the relaxed defect, in r²SCAN": {"nearest atoms' distances from it, Å (and those of their sites in the perfect crystal)": ["2 W at 2.36 (2.24)", "2 W at 2.50 (2.45)", "2 W at 2.81 (2.78)", "1 W at 2.84 (2.81)", "1 Si at 2.88 (2.71)"], "largest move of a host atom, Å": 0.22, "distance from the site's middle, Å": 0.62, "swelling of the crystal at a fixed number of sites, Å³, from the stress": 5.4, "Bader charge, e": -0.83}, "search": {"starts": 2, "of which ended in this form": 2}, "doubts": ["Some of these results are doubtful; see the notes after them."], "notes_on_the_results": {"doubts": ["Spin–orbit coupling, which these values lack, raises the small cell's by 28%.", "In r²SCAN it's only metastable, since the same atoms are 0.22 eV lower as a pair: Cl at a vacancy of W, near W on the Si site 8h."]}}, {"defect": "Cl bound to a vacancy on the W site 16k", "the added resistivity in the dilute limit, in µΩ·cm per at.%, as a mean over directions": {"r²SCAN": 54.0, "PBEsol": 52.6, "RPBE": 54.6, "LAK": 55.0}, "the methods' range, as % of their mean": 4, "that resistivity along each axis, in r²SCAN": {"a": 50.9, "c": 60.3}, "that resistivity from the small cell, in r²SCAN": {"relaxed": 50.8, "with the host's atoms left on their sites": 44.6, "relaxed, with spin–orbit coupling": 63.4}, "the relaxed defect, in r²SCAN": {"nearest atoms' distances from it, Å (and those of their sites in the perfect crystal)": ["1 W at 2.29 (2.13)", "2 W at 2.41 (2.43)", "1 Si at 2.63 (2.51)", "1 Si at 2.71 (2.65)"], "largest move of a host atom, Å": 0.29, "distance from the site's middle, Å": 0.77, "swelling of the crystal at a fixed number of sites, Å³, from the stress": 6.7, "Bader charge, e": -0.73}, "search": {"starts": 2, "of which ended in this form": 2}, "doubts": ["Some of these results are doubtful; see the notes after them."], "notes_on_the_results": {"doubts": ["Spin–orbit coupling, which these values lack, raises the small cell's by 25%."]}}, {"defect": "Cl bound to a vacancy on the W site 4b", "the added resistivity in the dilute limit, in µΩ·cm per at.%, as a mean over directions": {"r²SCAN": 61.8, "PBEsol": 58.6, "RPBE": 60.5, "LAK": 64.3}, "the methods' range, as % of their mean": 9, "that resistivity along each axis, in r²SCAN": {"a": 57.0, "c": 71.4}, "that resistivity from the small cell, in r²SCAN": {"relaxed": 55.7, "with the host's atoms left on their sites": 42.0, "relaxed, with spin–orbit coupling": 70.9}, "the relaxed defect, in r²SCAN": {"nearest atoms' distances from it, Å (and those of their sites in the perfect crystal)": ["1 W at 2.35 (2.47)", "2 W at 2.37 (2.29)", "1 Si at 2.52 (1.98)", "1 W at 2.57 (2.79)", "2 Si at 2.72 (2.67)", "2 W at 2.89 (2.82)"], "largest move of a host atom, Å": 0.58, "distance from the site's middle, Å": 0.91, "swelling of the crystal at a fixed number of sites, Å³, from the stress": 2.5, "Bader charge, e": -0.82}, "search": {"starts": 2, "of which ended in this form": 2}, "doubts": ["Some of these results are doubtful; see the notes after them."], "notes_on_the_results": {"doubts": ["Spin–orbit coupling, which these values lack, raises the small cell's by 27%."]}}], "lower pairs": [{"defect": "Cl at a vacancy of W, near W on the Si site 8h", "the added resistivity in the dilute limit, in µΩ·cm per at.%, as a mean over directions": {"r²SCAN": 84.6, "PBEsol": 82.9, "RPBE": 85.8, "LAK": 86.4}, "the methods' range, as % of their mean": 4, "its energy less that of Cl on the Si site 8h, which has the same atoms, eV": {"r²SCAN": -0.22, "PBEsol": -0.12, "RPBE": -0.28}, "that resistivity along each axis, in r²SCAN": {"a": 84.0, "c": 85.7}, "that resistivity from the small cell, in r²SCAN": {"relaxed": 82.4, "relaxed, with spin–orbit coupling": 103.0}, "the relaxed defect, in r²SCAN": {"nearest atoms' distances from it, Å (and those of their sites in the perfect crystal)": ["1 W at 2.33 (0.68)", "1 W at 2.35 (2.11)", "2 W at 2.57 (2.59)", "1 Si at 2.70 (2.66)", "2 Si at 2.85 (2.58)"], "largest move of a host atom, Å": 2.4, "distance from the site's middle, Å": 2.46, "its distance from the nearest site, which is W's, Å": 0.68, "host atoms that moved over 1 Å": ["W by 2.40 Å, to 0.13 Å from the nearest site, which is Si's"], "swelling of the crystal at a fixed number of sites, Å³, from the stress": 10.7, "Bader charge, e": -0.76}, "search": {"starts": 4, "of which ended in this form": 1, "next lowest ends, in r²SCAN": [{"eV higher, in the large cell": 0.07, "nearest atoms": {"W": 4, "Si": 3}, "shortest distance, Å": 2.36}, {"eV higher, in the large cell": 0.19, "nearest atoms": {"W": 7, "Si": 1}, "shortest distance, Å": 2.36}]}, "doubts": ["Some of these results are doubtful; see the notes after them."], "notes_on_the_results": {"doubts": ["Spin–orbit coupling, which these values lack, raises the small cell's by 25%."]}}], "where it sits": {"about": "Each place's energy over the lowest one's, in eV, with any host atom that it replaces returned to the crystal. Vibrations are left out, and this doesn't say how much dissolves. Those of the lower pairs that have a displaced host atom are left out of all this, and can be the lowest near a bound. The energies depend on the host's chemical potentials, and are given at the two outer bounds, where one of its own point defects costs nothing. A compound that forms a second phase first can stop an eV or more short of either. A functional is left out if those defects lack it, or if in it they would form by themselves. A place that is lowest at both bounds is lowest at any composition, and otherwise these don't settle it. From the small cell to the large one, the difference between the host's two chemical potentials moves in r²SCAN by about 0.5 eV at the bound that is rich in Si, so these energies may not have converged.", "at the bound that is rich in W": {"between the sites": {"r²SCAN": 3.47, "PBEsol": 3.3, "RPBE": 3.2}, "bound to a vacancy on the Si site 4a": {"r²SCAN": 0.52, "PBEsol": 0.48, "RPBE": 0.4}, "on the Si site 8h": {"r²SCAN": 0.0, "PBEsol": 0.0, "RPBE": 0.0}, "bound to a vacancy on the W site 16k": {"r²SCAN": 0.13, "PBEsol": 0.27, "RPBE": 0.05}}, "at the bound that is rich in Si": {"between the sites": {"r²SCAN": 4.05, "PBEsol": 3.8, "RPBE": 3.68}, "bound to a vacancy on the W site 16k": {"r²SCAN": 0.0, "PBEsol": 0.0, "RPBE": 0.0}, "bound to a vacancy on the W site 4b": {"r²SCAN": 0.24, "PBEsol": 0.08, "RPBE": 0.2}}, "halfway between those": {"between the sites": {"r²SCAN": 3.69, "PBEsol": 3.41, "RPBE": 3.41}, "bound to a vacancy on the W site 16k": {"r²SCAN": 0.0, "PBEsol": 0.0, "RPBE": 0.0}, "bound to a vacancy on the W site 4b": {"r²SCAN": 0.24, "PBEsol": 0.08, "RPBE": 0.2}}}, "series": ["The resistivity of Cl between the sites in conductors for wiring", "The resistivity of foreign atoms between the sites of W5Si3", "The resistivity of Cl in place of an atom in conductors for wiring", "The resistivity of foreign atoms on the Si site 4a of W5Si3", "The resistivity of foreign atoms on the Si site 8h of W5Si3", "The resistivity of foreign atoms on the W site 16k of W5Si3", "The resistivity of foreign atoms on the W site 4b of W5Si3", "The resistivity of Cl paired with a vacancy or a displaced atom in conductors for wiring"], "structures, in r²SCAN": {"crystal": {"primitive vectors, Å": [[0.0, 0.0, -4.9441], [4.8084, -4.8084, -2.472], [-4.8084, -4.8084, 2.472]], "atoms, Å": ["Si 0 0 -3.7081", "Si 0 0 -1.236", "Si -1.6153 -6.4236 -2.472", "Si 1.6153 -6.4236 -4.9441", "Si -1.6153 -3.1931 0", "Si 1.6153 -3.1931 -2.472", "W -0.7242 -7.4662 0", "W 0.7242 -2.1505 -4.9441", "W 0 -4.8084 -1.236", "W 0 -4.8084 -3.7081", "W -2.6578 -4.0842 -2.472", "W 2.6578 -5.5325 -2.472", "W -0.7242 -2.1505 -2.472", "W -2.6578 -5.5325 0", "W 2.6578 -4.0842 -4.9441", "W 0.7242 -7.4662 -2.472"], "supercell, in primitive vectors": [[-1, 0, -2], [-1, 2, 0], [3, -1, -1]]}, "Cl between the sites": {"place in the crystal, Å": [-1.228, -6.036, 1.186], "nearest atoms, from there": ["Cl 0 0 0", "Si -0.557 -0.557 1.965", "W 1.568 1.568 0.1", "W 0.561 -1.603 -1.437", "W -1.603 0.561 -1.437", "W -1.453 1.996 1.321", "W 1.996 -1.453 1.321", "W 1.225 1.225 -2.42", "Si -1.978 -1.978 -1.18", "W 1.213 1.213 2.563", "Si -0.381 2.861 -1.21", "Si 2.861 -0.381 -1.21", "W -2.927 -0.918 1.299", "W -0.918 -2.927 1.299", "Si -0.397 -0.397 -3.705", "Si 1.233 -3.573 0.04", "Si -3.573 1.233 0.04", "W 3.907 0.56 1.285", "W 0.56 3.907 1.285", "W 0.567 -1.488 3.917", "W -1.488 0.567 3.917", "Si 2.945 2.945 1.617", "W -1.456 1.981 -3.734", "W 1.981 -1.456 -3.734", "Si -3.587 1.235 2.536", "Si 1.235 -3.587 2.536"]}, "Cl bound to a vacancy on the Si site 4a": {"place in the crystal, Å": [0.0, 0.0, -3.708], "nearest atoms, from there": ["Cl 0.58 0.58 0", "Si -0.024 -0.065 -2.539", "Si -0.065 -0.024 2.539", "W -2.131 -0.725 -1.246", "W -0.725 -2.131 1.246", "W 2.161 -0.696 1.266", "W -0.696 2.161 -1.266", "W 0.699 -2.192 -1.296", "W -2.192 0.699 1.296", "W 0.662 2.25 1.549", "W 2.25 0.662 -1.549", "Si -3.163 1.598 -1.207", "Si 1.598 -3.163 1.207", "Si -1.618 -3.189 -1.204", "Si -3.189 -1.618 1.204", "Si -1.643 3.185 1.203", "Si 3.185 -1.643 -1.203", "Si 1.645 3.193 -1.294", "Si 3.193 1.645 1.294", "W -2.162 0.727 -3.74", "W 0.727 -2.162 3.74", "W 0.729 2.142 -3.758", "W 2.142 0.729 3.758", "W -0.73 -2.188 -3.772", "W -2.188 -0.73 3.772", "W -0.772 2.183 3.816", "W 2.183 -0.772 -3.816"]}, "Cl on the Si site 8h": {"place in the crystal, Å": [-1.615, -6.424, -2.472], "nearest atoms, from there": ["Cl -0.294 -0.294 0.464", "W 1.577 1.577 -1.237", "W -0.993 2.385 -0.024", "W 2.385 -0.993 -0.024", "W 1.644 1.644 1.222", "W -2.584 -0.568 -0.053", "W -0.568 -2.584 -0.053", "W 0.928 -1.082 2.495", "W -1.082 0.928 2.495", "W 0.939 -1.022 -2.524", "W -1.022 0.939 -2.524", "Si -1.55 -1.55 -2.434", "Si -1.588 -1.588 2.689", "Si 1.621 -3.164 -1.25", "Si -3.164 1.621 -1.25", "Si 1.624 -3.181 1.225", "Si -3.181 1.624 1.225", "Si -0.005 3.235 2.48", "Si 3.235 -0.005 2.48", "Si 0.007 3.25 -2.494", "Si 3.25 0.007 -2.494", "W 1.606 1.606 3.7", "W 1.629 1.629 -3.711", "W 4.288 0.89 -0.012", "W 0.89 4.288 -0.012", "Si 3.218 3.218 -0.033"]}, "Cl bound to a vacancy on the W site 16k": {"place in the crystal, Å": [-0.724, -7.466, 0.0], "nearest atoms, from there": ["Cl -0.159 0.757 0", "Si 0.69 -2.023 -1.216", "Si 0.69 -2.023 1.216", "Si -2.533 -0.553 0", "Si 2.452 1.034 0", "W -2.07 2.01 0", "W 1.488 -0.011 -2.595", "W 1.488 -0.011 2.595", "W 0.72 2.621 -1.256", "W 0.72 2.621 1.256", "Si -0.896 1.013 -2.758", "Si -0.896 1.013 2.758", "W -1.425 -2.816 0", "W 2.866 -1.393 0", "W -1.441 -1.446 2.492", "W -1.441 -1.446 -2.492", "W -3.341 0.504 2.439", "W -3.341 0.504 -2.439", "Si 0.721 -2.154 -3.714", "Si 0.721 -2.154 3.714", "Si -0.888 4.278 0", "W 1.441 -4.256 0", "W -1.943 3.356 -2.482", "W -1.943 3.356 2.482", "W 3.409 1.934 -2.487", "W 3.409 1.934 2.487"]}, "Cl bound to a vacancy on the W site 4b": {"place in the crystal, Å": [0.0, -4.808, -1.236], "nearest atoms, from there": ["Cl 0.63 0.63 0.172", "W -0.007 -0.007 -2.237", "W -0.061 -0.061 2.31", "Si -1.567 -1.567 -1.004", "Si -1.701 1.615 1.18", "Si 1.615 -1.701 1.18", "W -2.657 0.719 -1.22", "W 0.719 -2.657 -1.22", "Si 1.747 1.747 -1.787", "W -0.736 -2.688 1.253", "W -2.688 -0.736 1.253", "W 0.651 2.7 1.317", "W 2.7 0.651 1.317", "W 2.713 -0.738 -1.286", "W -0.738 2.713 -1.286", "Si -1.602 1.6 -3.627", "Si 1.6 -1.602 -3.627", "Si 1.588 1.588 3.666", "Si -1.624 -1.624 3.675", "W -0.733 -2.653 -3.699", "W -2.653 -0.733 -3.699", "Si 3.161 3.161 1.191", "W 2.663 -0.744 3.713", "W -0.744 2.663 3.713", "W -2.675 0.731 3.71", "W 0.731 -2.675 3.71"]}, "Cl at a vacancy of W, near W on the Si site 8h": {"place of the site that lost its atom, Å": [-1.615, -6.424, -2.472], "nearest atoms, from there": ["W -0.122 -0.053 0", "Cl -2.179 -1.15 0", "W 2.333 -1.06 0", "W 1.615 1.633 1.235", "W 1.615 1.633 -1.235", "W -1.063 2.409 0", "W -0.403 -2.694 0", "W 0.899 -1.058 -2.465", "W 0.899 -1.058 2.465", "W -1.036 0.955 -2.538", "W -1.036 0.955 2.538", "Si -1.559 -1.527 -2.758", "Si -1.559 -1.527 2.758", "Si -3.145 1.515 -1.226", "Si -3.145 1.515 1.226", "Si 1.668 -3.233 -1.255", "Si 1.668 -3.233 1.255", "Si 3.228 0.004 -2.465", "Si 3.228 0.004 2.465", "Si 0.008 3.257 -2.466", "Si 0.008 3.257 2.466", "W 1.626 1.622 -3.706", "W 1.626 1.622 3.706", "W 4.271 0.901 0", "W 0.912 4.289 0", "Si 3.238 3.237 0", "W -3.149 -3.167 -1.259", "W -3.149 -3.167 1.259", "W -3.94 -0.524 -2.583", "W -3.94 -0.524 2.583", "Si -4.849 -1.574 0"]}}, "run_times": ["r²SCAN relaxation of the perfect crystal in our DFT code (16 atoms): 97 s on 8 vCPUs (Intel Xeon).", "r²SCAN relaxations from several starts, without symmetry, in our DFT code, 7 runs (64 to 65 atoms): 421 to 2,598 s each on 16 vCPUs (AMD EPYC, AMD EPYC 9755, Intel Xeon, Intel Xeon 6975P-C).", "r²SCAN search for lower electronic states in our DFT code, 6 runs (64 to 65 atoms): 407 to 1,067 s each on 16 vCPUs (AMD EPYC, AMD EPYC 9755, Intel Xeon 6975P-C, Intel Xeon Platinum 8488C).", "PBEsol stresses of the perfect crystal, for its volume, in our DFT code (16 atoms): 224 s on 8 vCPUs (Intel Xeon).", "PBEsol search for lower electronic states in our DFT code, 6 runs (64 to 65 atoms): 169 to 419 s each on 16 vCPUs (AMD EPYC, AMD EPYC 9755, Intel Xeon, Intel Xeon 6975P-C).", "RPBE stresses of the perfect crystal, for its volume, in our DFT code (16 atoms): 224 s on 8 vCPUs (Intel Xeon).", "RPBE search for lower electronic states in our DFT code, 6 runs (64 to 65 atoms): 181 to 378 s each on 16 vCPUs (AMD EPYC, Intel Xeon 6975P-C).", "r²SCAN relaxation in our DFT code, 7 runs (192 to 193 atoms): 490 to 1,246 s each on 16 vCPUs (AMD EPYC, AMD EPYC 9755, Intel Xeon).", "r²SCAN residual resistivity in our DFT code, in which at least one calculation stopped for want of memory, 6 runs: 340 to 1,020 s each on 16 vCPUs (AMD EPYC, AMD EPYC 9755, AMD EPYC 9R45, Intel Xeon).", "r²SCAN residual resistivity in our DFT code (193 atoms): 1,931 s on 32 vCPUs (Intel Xeon).", "PBEsol residual resistivity in our DFT code, in which at least one calculation stopped for want of memory, 6 runs: 297 to 1,002 s each on 16 vCPUs (AMD EPYC 9755, AMD EPYC 9R45, Intel Xeon, Intel Xeon 6975P-C, Intel Xeon Platinum 8488C).", "PBEsol residual resistivity in our DFT code (193 atoms): 394 s on 32 vCPUs (AMD EPYC).", "RPBE residual resistivity in our DFT code, in which at least one calculation stopped for want of memory, 6 runs: 316 to 754 s each on 16 vCPUs (AMD EPYC, AMD EPYC 9755, Intel Xeon, Intel Xeon 6975P-C).", "RPBE residual resistivity in our DFT code (193 atoms): 678 s on 32 vCPUs (AMD EPYC 9755).", "LAK stresses of the perfect crystal, for its volume, in our DFT code (16 atoms): 201 s on 8 vCPUs (AMD EPYC).", "LAK residual resistivity in our DFT code, in which at least one calculation stopped for want of memory, 6 runs: 115 to 364 s each on 16 vCPUs (AMD EPYC, AMD EPYC 9755, Intel Xeon, Intel Xeon 6975P-C).", "LAK residual resistivity in our DFT code (193 atoms): 380 s on 32 vCPUs (AMD EPYC).", "r²SCAN residual resistivity in our DFT code, 10 runs (64 to 65 atoms): 192 to 601 s each on 16 vCPUs (AMD EPYC, AMD EPYC 9755, AMD EPYC 9R45, Intel Xeon, Intel Xeon 6975P-C).", "r²SCAN+SOC residual resistivity in our DFT code, in which at least one calculation stopped for want of memory, 6 runs: 754 to 1,961 s each on 16 vCPUs (AMD EPYC, AMD EPYC 9755, Intel Xeon, Intel Xeon 6975P-C).", "r²SCAN+SOC residual resistivity in our DFT code (65 atoms): 1,461 s on 32 vCPUs (AMD EPYC 9755).", "r²SCAN single point on the perfect supercell in our DFT code, 2 runs (64 to 192 atoms): 29 to 98 s each on 16 vCPUs (AMD EPYC).", "PBEsol single point on the perfect supercell in our DFT code (192 atoms): 72 s on 16 vCPUs (AMD EPYC).", "RPBE single point on the perfect supercell in our DFT code (192 atoms): 87 s on 16 vCPUs (AMD EPYC).", "r²SCAN stresses of the perfect crystal, for its volume, in our DFT code (16 atoms): 210 s on 8 vCPUs (AMD EPYC).", "r²SCAN residual resistivity in our DFT code, 5 runs (192 atoms): 38 to 43 s each on one H100.", "PBEsol residual resistivity in our DFT code, 5 runs (192 atoms): 32 to 44 s each on one H100.", "RPBE residual resistivity in our DFT code, 5 runs (192 atoms): 33 to 41 s each on one H100.", "LAK residual resistivity in our DFT code, 5 runs (192 atoms): 39 to 72 s each on one H100.", "r²SCAN+SOC residual resistivity in our DFT code, 5 runs (64 atoms): 64 to 74 s each on one H100."]}